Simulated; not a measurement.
{"formula": "CaFeSi2O6", "space_group": "P-1", "property": "relaxed structure and ground state", "method": {"name": "AM05", "program": "VASP 6.6.1", "in_general": "The crystal is relaxed with density functional theory in VASP, a plane-wave PAW code, using AM05, a GGA functional, with spin. DFT starts from a learned potential's guess (PET-MAD or PET-OMat) where that lies near the starting structure, and from the starting structure too where the guess goes far. A few collinear magnetic orders are tried wherever a moment survives, and the relaxation keeps the starting symmetry unless such an order lowers it. All this is at 0 K, for perfectly ordered crystals, without zero-point energy, spin–orbit coupling, a Hubbard U or long-range dispersion forces. VASP gives the energies, forces and stresses, and our own optimiser moves the atoms and the cell, with the stress corrected for the finite cutoff."}, "notes": ["The crystal began in space group C2/c with 20 atoms in the primitive cell, and lost some of that symmetry."], "structure": {"cell": {"a": 5.202, "b": 6.629, "c": 6.708, "alpha": 83.24, "beta": 80.38, "gamma": 78.19}, "sites": [["Ca", "2i", 0.2394, 0.1948, 0.2951], ["Fe", "2i", 0.2837, 0.58, 0.9237], ["Si", "2i", 0.2342, 0.1187, 0.8087], ["Si", "2i", 0.2675, 0.6947, 0.391], ["O", "2i", 0.0059, 0.8754, 0.3314], ["O", "2i", 0.1444, 0.2935, 0.9684], ["O", "2i", 0.1819, 0.6195, 0.623], ["O", "2i", 0.3341, 0.8841, 0.8941], ["O", "2i", 0.3379, 0.5234, 0.2275], ["O", "2i", 0.4904, 0.1691, 0.6314]], "relaxed_in": "AM05", "starting_structure": "a measured one from the Crystallography Open Database", "before_relaxation": {"space_group": "C2/c", "cell": {"a": 9.845, "b": 9.029, "c": 5.245, "beta": 104.78}, "sites": [["Ca", "4e", 0, 0.1997, 0.25], ["Fe", "4e", 0, 0.5925, 0.25], ["Si", "8f", 0.2122, 0.0924, 0.7675], ["O", "8f", 0.1196, 0.4099, 0.1523], ["O", "8f", 0.1372, 0.2464, 0.6768], ["O", "8f", 0.1499, 0.0197, 0.0074]]}}, "values": {"volume_Å3_per_atom": 11.12, "density_g_per_cm3": 3.7, "band_gap_eV": 0.27, "least_direct_gap_eV": 0.32, "magnetic_order": "ferromagnetic", "net_spin_moment_μB_per_formula_unit": 4.0, "largest_atomic_spin_moment_μB": 3.38}, "measured": ["Measured at 298 K, in space group C2/c: a = 9.845 Å, b = 9.029 Å, c = 5.245 Å and β = 104.78° (Redhammer, American Mineralogist, 2006; COD 9010072). The relaxed volume is 1.3% smaller. The relaxed crystal is less symmetric than the measured one: its cell's shape differs by strains of up to 2.5%, and its atoms are displaced by up to 0.22 Å."], "notes_on_the_results": {"notes": ["Relaxed CaFeSi₂O₆: space group P-1, 20 atoms in the primitive cell, 11.12 Å³ per atom, 3.70 g/cm³", "Neighbours: Ca has 8 O at 2.30 to 2.76 Å. Fe has 6 O at 2.07 to 2.24 Å and 1 Fe at 2.60 Å [FeO₆ octahedron, angles 82 to 103°]. Si1 and Si2 have 4 O at 1.60 to 1.69 Å [SiO₄ tetrahedron, angles 102 to 118°]. O1 and O6 have 2 Si at 1.67 to 1.69 Å (134 to 137° apart) and 2 Ca at 2.57 to 2.76 Å. O2 and O5 have 1 Si at 1.62 Å, 2 Fe at 2.08 to 2.24 Å and 1 Ca at 2.31 to 2.32 Å. O3 and O4 have 1 Si at 1.60 Å, 1 Fe at 2.07 to 2.14 Å and 1 Ca at 2.30 to 2.36 Å. The shortest Si–Si distance is 3.10 Å, Ca–Si 3.10 Å, Ca–Fe 3.21 Å and Fe–Si 3.28 Å.", "Elemental O couldn't be calculated in AM05, so there is no formation energy.", "Magnetism: ferromagnetic, with a net moment of 4.00 μB per formula unit (μ₀M = 0.419 T). The moments within atomic spheres, whose radii are about 0.4 of each atom's shortest bond and so grow with it, are Fe 3.38, O5 0.09, O2 0.07, O3 0.04, O4 0.05 μB.", "This is the lowest state found from 12 collinear starts. On the structure to which parallel spins first relaxed, rougher runs with fewer k-points give the states these energies in meV per Fe, by the share of Fe–Fe pairs that are opposed: none at 2.97 Å and all at 5.85 Å, −0.4; parallel, 0; none at 2.97 Å and half at 5.85 Å, +1.2; 1/4 at 2.97 Å and 3/4 at 5.85 Å, +65; all at 2.97 Å and all at 5.85 Å, +271. With each relaxed and with the full k-points, the best other state (half at 2.97 Å and all at 5.85 Å) lies 2.6 meV per Fe higher. The list leaves out further states, from +106 up.", "Parallel spins gain 14.3 meV per Fe by a distortion that changes the crystal's symmetry, to which an opposed order led, and the comparison allows for that.", "Band gap (AM05): 0.27 eV, indirect, from Γ to a point near k = (−0.22, 0.13, 0.44). Both edges belong to the minority spin. The least direct gap within one spin is 0.32 eV, at a point near k = (−0.09, 0.08, 0.2). Here k is in the reciprocal axes of the conventional cell."]}, "run_times": {"this_calculation": ["VASP, AM05 single point, 26 runs: from 42 s (20 atoms, 24 k-points, spin-polarised, light settings) to 28 min (80 atoms, 15 k-points, spin-polarised, light settings) on 32 vCPUs, summing to 2.6 h.", "The learned potential PET-OMat, finite-difference Hessian to precondition DFT's relaxation, 3 runs: from 10 s (20 atoms) to 18 s (40 atoms) on 4 vCPUs (AMD EPYC), summing to 45 s.", "VASP, AM05 relaxation, 3 runs (spin-polarised): from 12 min (20 atoms, 90 k-points, 5 steps) to 28 min (40 atoms, 24 k-points, 7 steps) on 32 vCPUs, summing to 60 min.", "VASP, AM05 single point with band energies (20 atoms, 96 k-points, bands at 336 k-points, spin-polarised): 12 min on 32 vCPUs (Intel Xeon).", "Together these used 121 vCPU-hours."]}}